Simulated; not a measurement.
{"formula": "LaPd2Sn2", "space_group": "C2/m", "property": "Mössbauer parameters", "of": {"nucleus": "119Sn"}, "method": {"name": "r²SCAN", "program": "dft", "known_error": "In our tests its isomer shifts missed 27 measured ones by 0.12 mm/s on average, and its splittings were typically a quarter off, and too large for tin(II)."}, "notes": ["The parameters are for atoms at rest. Velocities are for the γ ray of 23.87 keV. The splitting has the sign of eQVzz, for the excited level's tabulated quadrupole moment Q of −132 mb (Stone, IAEA, INDC(NDS)-0833, 2021).", "The isomer shift is against CaSnO₃ or SnO₂, from the density at the nucleus by a straight line that is fitted to the measured shifts of 27 sites. How well it ranks similar crystals hasn't been tested.", "Spin–orbit coupling is left out, which can move the gradients at and beside Sn. In our tests it moved some heavy elements' by next to nothing, and Bi's in Bi₂Se₃ by over half."], "caution": "The crystal's structure or ground state is in some doubt; see the notes after the results.", "values": {"sites": {"Sn": {"isomer_shift_mm_per_s": 1.76, "quadrupole_splitting_mm_per_s": -1.05, "Vzz_1e21_V_per_m2": 12.6, "asymmetry": 0.14, "Vzz_axis": "at 78° to its shortest bond (to Pd)"}}}, "structure": {"cell": {"a": 6.474, "b": 6.812, "c": 6.015, "beta": 119.35}, "sites": [["La", "2a", 0, 0, 0], ["Pd", "4h", 0, 0.2126, 0.5], ["Sn", "4i", 0.393, 0, 0.728]], "relaxed_in": "r²SCAN", "starting_structure": "a calculated one from the Alexandria database"}, "ground_state": {"method": "r²SCAN", "program": "dft", "energy_above_hull_meV_per_atom": 29, "magnetic_order": "none"}, "notes_on_the_results": {"notes": ["By Löwdin's projections, Sn's valence shell holds 1.37 s and 2.89 p electrons, of which the p orbital along the axis of Vzz holds 0.85 electrons, and the two across it 1.02 each on average. These counts move charge from anions to cations, so they compare only between sites with like neighbours, and to about 0.03 electron. In our tests an imbalance of under 0.2 electron followed the gradient poorly. In a few test crystals an s electron was worth about +3.6 mm/s of shift, and a p electron −0.4.", "The remaining notes are on the crystal's structure and ground state.", "The crystal lies 29 meV per atom above another structure of this formula, one built by analogy with a form of CePd₂Sn₂, in space group P4/nmm."]}, "run_times": {"this_property": ["r²SCAN single point with electric field gradients, 2 runs (5 atoms): 24 s (1,632 k-points) and 45 s (3,888 k-points) on 16 vCPUs (Intel Xeon).", "r²SCAN single point (5 atoms, 768 k-points): 57 s on 4 vCPUs (Intel Xeon).", "Together these used 22 vCPU-minutes."]}}